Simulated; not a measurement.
{"formula": "In3PO4", "space_group": "P6_3", "property": "doping limits", "method": {"name": "r²SCAN supercells of the charged native defects, at one k-point, corrected for their size, and set against HSE06's band edges", "program": "VASP 6.6.1, with our DFT code for the band edges and the permittivity, and pydefect 0.10.1 for the correction", "known_error": "Where two crystals' limits differed by 0.75 eV or more, the one with the lower value had reached the higher measured carrier density in 26 of 26 p-type pairs, mostly against three oxides, and 36 of 47 n-type ones, and in wide gaps the limits can be too hopeful by 0.7 eV or more."}, "notes": ["The limits are from vacancies of In, P and O; the vacancy of a whole PO₄ ion; interstitial In, P and O; the antisites O on P, O on In, P on O, P on In, In on O and In on P. Net charges are in brackets, with any spin. With its electrons paired, each is taken at its usual charges, or, if it has none, at growing charges of both signs, up to one that is too great for it, and beyond 4 only as far as its ions' full charges lead. Unpaired electrons are tried where one of those states has a level for them. A listed state needn't be the defect's stable one anywhere in the gap, and at a high charge may include carriers that the host traps beside it. No molecular ion was calculated as an interstitial. The supercell has 48 atoms, and its images lie 9.6 Å apart. There, at one mean-value k-point, away from Γ, VASP relaxed 95 defect structures with PBEsol, and then, with r²SCAN, each defect's best at each charge that it held. A relaxation stops, often at its first step in the second functional, once it is predicted to gain under 4 meV more in the first or 8 meV in the second, and that gain is counted. One that runs out of steps may have up to 50 meV left. The size correction (after Kumagai and Oba) uses a static permittivity of 19.4 to 19.8 by axis.", "A limit is the Fermi level at which the first of these native defects costs nothing, and says nothing of whether a dopant dissolves or is shallow.", "The remaining notes are on the crystal's structure and ground state.", "The gap of an oxide of Zn, Cd, In or tetravalent Sn in r²SCAN is often half the real one."], "caution": "Some of these results are doubtful; see the notes after them.", "values": {"host_band_gap_eV": 1.18, "p_type_limit_above_valence_band_eV": 0.14, "n_type_limit_below_conduction_band_eV": null, "growth_for_these_limits": "the best for each doping"}, "structure": {"cell": {"a": 8.324, "c": 4.835}, "sites": [["In", "6c", 0.0871, 0.351, 0], ["P", "2b", "1/3", "2/3", 0.5107], ["O", "2b", "1/3", "2/3", 0.1896], ["O", "6c", 0.1319, 0.5513, 0.6177]], "relaxed_in": "r²SCAN", "starting_structure": "a calculated one, made by putting other elements into a structure from the Materials Project or the Crystallography Open Database and relaxing it with the learned potential PET-OMat"}, "ground_state": {"method": "r²SCAN", "program": "our DFT code", "energy_above_hull_meV_per_atom": 51, "magnetic_order": "none"}, "notes_on_the_results": {"notes": ["Aligned by the mean electrostatic potential, HSE06's valence-band top lies 0.13 eV below r²SCAN's, and its conduction-band bottom 0.12 eV above r²SCAN's, whose gap is 0.93 eV with the supercell's settings. The chemical potentials are bounded by the crystal's competing phases, calculated in our DFT code with r²SCAN at 0 K, and by O₂ at 1000 K and 1 bar, with free energies from CODATA and the NIST-JANAF tables. Any lower form of its own formula is ignored. These energies put the crystal 51 meV per atom above its competing phases of other formulas, so it is taken as level with them, which narrows the chemical potentials' range or fixes them. No growth is in equilibrium with so unstable a crystal. Its own atoms' chemical potentials are on average 0.05 eV higher than those that are used, and one element's may be many times that, which could shift a limit either way.", "p-type limit: 0.14 eV, counted from the valence-band top into the gap. With the Fermi level there, interstitial In (3+) costs nothing. By HSE06's edges that is too near the edge to tell whether p-type doping is hindered. This is with chemical potentials, counted from the elements at 0 K, of 0.00 eV for In, −1.21 eV for P and −3.09 eV for O, in equilibrium with elemental In, solid In₃(PO₄)₂ from the Materials Project and solid InO from Alexandria.", "In that growth, with the Fermi level at the valence-band top, the formation energies, in the order in which the donors would pin it, are −0.42 eV for interstitial In (3+), −0.08 eV for interstitial In (2+, spin 1/2), 0.25 eV for interstitial In (+), 0.86 eV for In on O (3+), 1.64 eV for the PO₄ vacancy (3+), 1.68 eV for the PO₄ vacancy (2+, spin 1/2), 3.90 eV for P on O (3+), 1.62 eV for In on O (+), 3.30 eV for P on In (2+), 2.94 eV for P on O (+) and 3.47 eV for P on In (+, spin 1/2). Where a defect costs more at a greater charge, by these energies it never takes that charge with the Fermi level in the gap. For interstitial P (5+), O on P (+), O on P (3+), P on O (5+) and P on O (7+) there is only a rough estimate from PBEsol, by which each would pin the Fermi level later. Interstitial In (3+) has 6 In at 2.99 to 3.10 Å.", "n-type limit: not settled, since the whole cell rearranged around one form of O on In (3−), which might pin first. The structures that did settle put it at 0.48 eV or more, counted from the conduction-band bottom into the gap. With the Fermi level at that value, the In vacancy (−) costs nothing. This is with chemical potentials, counted from the elements at 0 K, of 0.00 eV for In, −0.76 eV for P and −3.21 eV for O, in equilibrium with elemental In, solid In₃(PO₄)₂ from the Materials Project and solid InP from the Materials Project.", "In that growth, with the Fermi level at the conduction-band bottom, the formation energies, in the order in which the acceptors would pin it, are −0.48 eV for the In vacancy (−), 0.04 eV for O on In (3−), 0.38 eV for interstitial O (2−), 1.00 eV for O on In (2−, spin 1/2), 1.76 eV for In on P (2−), 1.03 eV for P on O (−), 1.94 eV for In on O (−), 2.76 eV for In on P (−, spin 1/2) and 4.40 eV for O on In (−). For the P vacancy (5−), the P vacancy (4−), O on P (−), O on P (3−), O on P (5−), O on P (7−), a lower form of O on In (−), In on O (3−) and In on P (4−) there is only a rough estimate from PBEsol, by which each would pin the Fermi level later. Around the In vacancy (−), its 3 nearest O (at first 2.39 to 2.56 Å away) move about 0.15 Å outwards.", "The O vacancy (2+), the O vacancy (+), O on In (+), P on O (2+), P on In (4+), P on In (3+) and In on O (2+) are left out, since each doesn't hold that charge here, and takes electrons from the valence band or from distant atoms. P on O (3−), P on O (2−), In on P (3−) and In on P (5−) are left out, since each doesn't hold that charge here, and gives electrons to the conduction band or to distant atoms. Whether a defect holds a charge was tested only in PBEsol or r²SCAN, so a state that is left out might be held with the Fermi level between r²SCAN's band edge and HSE06's. A hole or an electron in a wide orbital that is made of a band's own states is taken to move with that band's edge from r²SCAN to HSE06. The formation energies above include that change, which is 0.26 eV for P on O (+), 0.51 eV for P on O (3+), 0.13 eV for O on In (2−, spin 1/2) and 0.13 eV for In on P (−, spin 1/2)."]}, "run_times": {"this_property": ["Our DFT code, r²SCAN single point (16 atoms, 45 k-points): 10 s on 4 vCPUs (Intel Xeon).", "Our DFT code, HSE06 single point with band energies (16 atoms, 96 k-points, bands at 4 k-points): 3.0 min on 16 vCPUs (AMD EPYC).", "Our DFT code, r²SCAN single point with band energies (16 atoms, 96 k-points, bands at 4 k-points): 21 s on 4 vCPUs (AMD EPYC).", "Our DFT code, r²SCAN DFPT Γ-point phonons, permittivity and Born charges with their ground state (16 atoms, 96 k-points, further k-points of its own for the field's response): 85 s on 16 vCPUs (AMD EPYC).", "pydefect, finite-size charge corrections, 119 runs: 2 to 4 s each on 4 vCPUs, summing to 4.8 min.", "Its runs, timed or not, include those on the perfect crystal, and any on an element, but not those behind its hull of competing phases."]}}